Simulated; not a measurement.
{"formula": "ZnInGaO4", "crystal": "ordered InGaZnO4", "space_group": "R3m", "property": "how much a point defect lowers the lattice thermal conductivity", "of": {"defect": "B on O's site", "site": "3a (0, 0, 0.0973)", "charge": 3, "unpaired_electrons": 0, "guest's_distance_from_that_site_in_r²SCAN_Å": 2.55, "masses_amu": {"B": 10.8, "O": 16.0}, "1e20_per_cm3_as_percent_of_the_atoms": 0.12}, "method": {"programs": "VASP 6.6.1, with our own scripts for the relaxations and force constants", "steps": ["The defect's spin and starting structure were taken from a separate search of ours in VASP, among several structures.", "The aim was to relax it in r²SCAN in supercells of 63 and 175 sites, and in HSE06 and PBEsol in 63, in a uniform background charge, and to take its force constants from moving the nearby atoms by ±0.02 Å, for its scattering of phonons. The runs have a cutoff of 420 eV and one k-point, away from Γ."], "sites_in_the_supercells": {"small": 63, "large": 175}}, "no_result": "In r²SCAN the defect relaxed to different structures in the two supercells, with an atom 0.32 Å apart, so the small supercell's force constants in HSE06 can't be corrected for its size. In r²SCAN the defect relaxed to different structures in the two supercells, with an atom 0.32 Å apart, so the small supercell's force constants in PBEsol can't be corrected for its size.", "structure": {"host": {"cell_in_Å": {"r²SCAN": {"a": 3.317, "c": 25.809}, "HSE06": {"a": 3.313, "c": 25.837}, "PBEsol": {"a": 3.317, "c": 25.791}}, "sites_in_r²SCAN": [["Zn", "3a", 0.0, 0.0, -0.0004], ["In", "3a", 0.0, 0.0, 0.2153], ["Ga", "3a", 0.0, 0.0, 0.4313], ["O", "3a", 0.0, 0.0, 0.0973], ["O", "3a", 0.0, 0.0, 0.3548], ["O", "3a", 0.0, 0.0, 0.507], ["O", "3a", 0.0, 0.0, 0.9232]], "starting_structure": "a calculated one from the Materials Project"}, "the_guest's_place_in_r²SCAN_as_fractions_of_the_cell": [0.427, 0.563, 0.074], "nearby_atoms_in_r²SCAN_in_Å_from_the_guest_with_x_along_a_and_y_in_the_plane_of_a_and_b": [["B", 0.0, 0.0, 0.0], ["O", -0.44, 0.26, -1.29], ["O", 0.9, 0.89, 0.59], ["O", -0.33, -1.24, 0.58], ["Zn", -0.47, -1.73, -2.04], ["Zn", 1.28, 1.28, -2.03], ["Ga", 1.2, -2.54, 0.65], ["Ga", 2.81, 0.24, 0.66], ["Ga", -2.14, 1.05, 1.92], ["O", 1.16, -2.55, -1.32], ["O", 2.8, 0.29, -1.3], ["O", -0.78, 0.42, 2.98], ["Zn", -2.1, 1.27, -2.02], ["Ga", -2.14, -2.46, 0.63], ["O", 2.86, -1.64, 0.63], ["Ga", 1.1, 3.13, 0.63]]}, "notes": ["VASP prints its BRMIX warning once in a charged cell's first, rough run, since that starts from neutral atoms' density. That one is harmless."], "run_times": ["r²SCAN relaxation in VASP, 3 runs (63 atoms): 440 to 1,532 s each on 16 vCPUs (AMD EPYC).", "r²SCAN force constants in VASP, 7 runs (63 atoms): 1,891 to 3,726 s each on 16 vCPUs (AMD EPYC, Intel Xeon).", "the change in the force constants, and the supercell's stability, 8 runs: 1 to 3 s each on 4 vCPUs (AMD EPYC, Intel Xeon).", "r²SCAN relaxation in VASP, 6 runs (175 atoms): 1,047 to 4,423 s each on 32 vCPUs (AMD EPYC, Intel Xeon).", "r²SCAN force constants in VASP, 27 runs (175 atoms): 2,063 to 6,963 s each on 32 vCPUs (AMD EPYC, Intel Xeon).", "the T-matrix, and the Boltzmann equation in phono3py: 218 s on 16 vCPUs (Intel Xeon).", "the scattering's phase shifts, for any resonances: 114 s on 16 vCPUs (AMD EPYC).", "HSE06 relaxation in VASP, 3 runs (63 atoms): 1,185 to 1,717 s each on 16 vCPUs (AMD EPYC, Intel Xeon).", "HSE06 force constants in VASP, 23 runs (63 atoms): 1,783 to 3,613 s each on 16 vCPUs (AMD EPYC, Intel Xeon).", "PBEsol relaxation in VASP (63 atoms): 670 s on 16 vCPUs (Intel Xeon).", "PBEsol force constants in VASP, 2 runs (63 atoms): 2,890 to 4,278 s each on 16 vCPUs (AMD EPYC, Intel Xeon)."]}